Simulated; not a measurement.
{"formula": "Hf2AuC", "space_group": "R-3m", "property": "Bader charges", "method": {"name": "r²SCAN, with Bader's analysis of the density", "program": "our DFT code", "known_error": "In our tests on over 100 crystals, our DFT code's and VASP's mean charges of an element differed by 0.01 e in the median, and by about 0.3 e at most, in perchlorates, where our DFT code's match a calculation with all the electrons."}, "notes": ["A Bader charge is not an oxidation state: in a salt it's usually smaller, and in an alloy it also counts how the atoms share the space.", "Our own script averages the atoms' charges, and gives any maximum of the density on a bond between two like atoms of a non-metal or metalloid to those atoms.", "Electrons between the atoms, as in an electride, count as an atom's unless the density has a maximum there.", "The values leave out spin–orbit coupling."], "caution": "The crystal's structure or ground state is in some doubt; see the notes after the results.", "structure": {"cell": {"a": 3.284, "c": 21.109}, "sites": [["Hf", "6c", 0, 0, 0.2272], ["Au", "3a", 0, 0, 0], ["C", "3b", 0, 0, 0.5]], "relaxed_in": "r²SCAN", "starting_structure": "a calculated one from the Alexandria database"}, "values": {"mean_charges_e": {"Hf": 1.81, "Au": -1.39, "C": -2.24}, "mean_basin_volumes_Å3": {"Hf": 13.0, "Au": 25.7, "C": 14.1}}, "ground_state": {"method": "r²SCAN", "program": "our DFT code", "energy_above_hull_meV_per_atom": 51, "magnetic_order": "none"}, "notes_on_the_results": {"notes": ["The remaining notes are on the crystal's structure and ground state.", "Another structure of this formula, one from OQMD in space group Cmcm, lies 46 meV per atom below the crystal."]}, "run_times": {"this_property": ["Our DFT code, r²SCAN single point with Bader charges (4 atoms, 3,200 k-points): 33 s on 4 vCPUs (Intel Xeon)."]}}